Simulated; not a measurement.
{"step": "SiH2OH* → SiH2* + OH*", "face": "tetragonal MoSi₂(112)", "about": "Part of a network of reactions for the thermal atomic layer deposition of MoSi2 on itself. The slab was cut from the crystal at rev-vdW-DF2's lattice (a = 3.215, c = 7.867 Å), and is 8.3 Å thick, with its lowest 57% of atoms held and Si outermost. In rev-vdW-DF2 it had the lowest surface energy of 19 endings of 9 low-index faces that aren't polar, each in its smallest cell, at chemical potentials midway between those of the film's equilibria with its two neighbouring solids. In rev-vdW-DF2's tests of this slab with Cl, CO and an adatom, a finer k-mesh than the energies' moved an energy of adsorption by up to 0.02 eV (1.8%), a wider cell (where the site was the same) by 0.03 eV (2.3%), and more held layers by 0.09 eV (7.4%), where the percentages are of those energies' mean size. Its outer atoms shift off their symmetric places, in patterns that lie within 0.02 eV a cell of one another. The film is taken to be this form of the crystal, though it may grow in another, or be amorphous.", "method": "Plane-wave PAW DFT in our DFT code. rev-vdW-DF2 made the structures and vibrations, from starts that learned potentials proposed, and r²SCAN+rVV10, optB88-vdW and RPBE are single points on those structures. optB88-vdW is close kin to rev-vdW-DF2, so their agreement shows little, and RPBE has no dispersion, so it binds large fragments too weakly. A star marks what is adsorbed. Each fragment is alone in its cell on a clean face, where a film that grows is crowded and rough. Energies are electronic, with no zero-point energy unless they say so. The slab is Mo24Si60, with its lowest 48 atoms held, in a cell of 1.24 nm² by 25 Å, with a dipole correction. Its k-mesh is 2×2 shifted for structures and 3×3 for energies, which are extrapolated from a Gaussian smearing of 0.2 eV. Each energy had a search for lower electronic states. rev-vdW-DF2's also tested for a magnet, and the other methods have spin only where it found one. Wavenumbers are with the slab held still, so by the reduced mass the stretch of a bond to one of its atoms is too low, by up to about half where that atom is much the lighter. Reactants and products are each at their lowest found, and apart, from runs that aren't among those timed here. Atoms count as bonded within 1.22 times the sum of their covalent radii plus 0.1 Å, and hollows of different stacking aren't told apart.", "search": "The learned potential PET-MAD began 18 scans and 40 guesses with the bonds half made, and refined the lowest, which it also tried at 24 other places. Another learned potential climbed from 32 copies of the lowest tops. DFT tried 2 of the lowest paths, and a lower one may exist. Moves between sites and conformers are taken to be faster than the step. One calculator jumped between all these structures, which is the likely cause of any warning on its trajectory's energy.", "known_errors": ["Against 15 barriers of small molecules on Ru, Rh, Ir and NiAl, derived from measurements (three are those of functionals that match molecular beams, one of them RPBE), the mean absolute error was 0.41 eV (46% of the mean size) in rev-vdW-DF2, 0.50 (55%) in r²SCAN+rVV10, 0.35 (39%) in optB88-vdW and 0.16 (18%) in RPBE. On average rev-vdW-DF2 put the 7 from the gas 0.56 eV (77%) too low, the 5 splittings on the surface 0.29 eV (31%) too low and the 3 recombinations 0.28 eV (22%) too high. In rev-vdW-DF2, 29 differences between them of over 0.2 eV (0.87 on average) were 58% off, and 86% had the right sign. So rev-vdW-DF2 missed our pass mark (0.2 eV and 25%, with differences under 50% off and 85% right in sign). RPBE met it. Trends between faces are barely tested. No measured case had a halogen, a precursor or a large ligand, or was on Mo or a silicide.", "A random 162 steps were searched again on PET-MAD alone, about three times as hard and from another seed. In rev-vdW-DF2 its top was over 0.1 eV lower (about 14% of a typical barrier) in 24, and that much higher in 11. Only 10 of the lower ones were converged saddles that lead to the products, and those were at most 0.5 eV lower.", "As a test of the program alone, VASP made r²SCAN+rVV10 single points on the same structures for 1099 steps of smaller fragments without spin. Its barriers differed from our DFT code's by a mean 0.004 eV (0.6% of their mean size), and by at most 0.03."], "outcome": "The top is a saddle that was converged on DFT's forces, with a negative curvature along its mode. DFT relaxations from its two sides gave the structures before and after it. Those could stop at 0.05 eV/Å, so either may be a shelf and no true minimum.", "top_above_the_reactants_eV": {"rev-vdW-DF2": 0.1, "r²SCAN+rVV10": 0.15, "optB88-vdW": 0.1, "RPBE": 0.08, "range": "0.07 eV, 65% of their mean size (0.05 eV without RPBE)"}, "reaction_energy_eV": {"rev-vdW-DF2": -0.33, "r²SCAN+rVV10": -0.38, "optB88-vdW": -0.36, "RPBE": -0.48, "range": "0.15 eV, 39% of their mean size (0.05 eV without RPBE)", "signs": "agree"}, "rates": {"about": "By transition-state theory, at kT/h over the highest in free energy of the top and the two sides, with no tunnelling, diffusion or count of equivalent paths. Where two fragments meet, a constant is per site, and is to be multiplied by both coverages. The adsorbate's atoms vibrate harmonically on a rigid slab, with imaginary modes and those under 50 cm⁻¹ raised to that, which understates the entropy of what is loosely bound.", "°C": [200, 300, 400], "forward": {"rev-vdW-DF2_zero_point_change_to_the_top_eV": -0.03, "rev-vdW-DF2_prefactor_over_the_top_at_300_°C_per_s": "5.8e+12", "log10_rate_constant_per_s": {"rev-vdW-DF2": [12.0, 12.2, 12.3], "r²SCAN+rVV10": [11.5, 11.7, 11.9], "optB88-vdW": [12.0, 12.2, 12.3], "RPBE": [12.2, 12.4, 12.4], "range": [0.7, 0.7, 0.5], "range_without_RPBE": [0.5, 0.5, 0.4]}}, "backward": {"rev-vdW-DF2_zero_point_change_to_the_top_eV": 0.0, "rev-vdW-DF2_prefactor_over_the_top_at_300_°C_per_s": "1.5e+12", "log10_rate_constant_per_s": {"rev-vdW-DF2": [7.5, 8.3, 8.9], "r²SCAN+rVV10": [6.5, 7.5, 8.2], "optB88-vdW": [7.2, 8.1, 8.7], "RPBE": [6.1, 7.2, 7.9], "range": [1.4, 1.1, 1.0], "range_without_RPBE": [1.0, 0.8, 0.7]}}}, "in_rev-vdW-DF2": {"apart": {"SiH2OH*": "O to 1 Si; Si to 1 Mo and 2 Si", "OH*": "O to 1 Si", "SiH2*": "Si to 1 Mo and 1 Si"}, "along_the_path": {"before": {"eV_against_the_top_on_the_structures_mesh": -0.11, "parting_O1–Si3_Å": 1.89, "bonded": "O to 1 Si; Si to 1 Mo and 2 Si"}, "top": {"eV_against_the_top_on_the_structures_mesh": 0.0, "parting_O1–Si3_Å": 2.35, "bonded": "O to 1 Si; Si to 1 Mo and 2 Si"}, "after": {"eV_against_the_top_on_the_structures_mesh": -0.1, "parting_O1–Si3_Å": 3.05, "bonded": "O to 1 Si; Si to 1 Mo and 2 Si"}}, "at_the_top": {"bonds_to_the_slab_Å": {"O1–Si(s)": [1.72], "Si3–Mo(s)": [2.49], "Si3–Si(s)": [2.51, 2.74]}, "own_bonds_Å": {"O1–H2": 0.98, "Si3–H4": 1.5, "Si3–H5": 1.5}, "bader_charge_e": -0.61, "bader_charges_e": {"O1": -1.38, "H2": 0.57, "Si3": 1.48, "H4": -0.64, "H5": -0.64}, "work_function_eV": {"clean": 4.58, "with_it": 4.32}, "d_band_centre_of_the_bonded_atoms_when_clean_eV": -0.28, "largest_move_of_a_slab_atom_Å": 0.35, "wavenumbers_cm-1": "113i 116 145 174 308 370 491 543 573 701 823 913 2077 2091 3626", "structure_Å": "O1 0.00 0.00 1.77; H2 -0.70 -0.36 2.34; Si3 0.51 2.22 1.20; H4 1.48 2.47 2.31; H5 -0.86 2.50 1.73; Si(s) -0.14 -0.20 0.07; Mo(s) 1.19 1.60 -1.11; Si(s) 0.35 4.11 -0.45"}}, "run_times": ["a search for a fragment's poses with the learned potential PET-MAD (89 atoms): 178 s on 16 vCPUs (AMD EPYC).", "a search for a step's saddles with the learned potential PET-MAD (89 atoms): 818 s on 16 vCPUs (AMD EPYC).", "rev-vdW-DF2 search for a saddle and its ends in our DFT code, with the learned potential PET-MAD choosing the steps (89 atoms): 404 s on 16 vCPUs (AMD EPYC).", "rev-vdW-DF2 relaxation of a slab in our DFT code (84 atoms): 23 s on 16 vCPUs (AMD EPYC).", "rev-vdW-DF2 single point on a slab in our DFT code, with a search for lower electronic states, 3 runs (84 to 89 atoms): 16 to 278 s each on 16 vCPUs (AMD EPYC).", "r²SCAN+rVV10 single point on a slab in our DFT code, with a search for lower electronic states, 2 runs (84 to 89 atoms): 92 to 147 s each on 16 vCPUs (AMD EPYC).", "optB88-vdW single point on a slab in our DFT code, with a search for lower electronic states, 2 runs (84 to 89 atoms): 29 to 38 s each on 16 vCPUs (AMD EPYC).", "RPBE single point on a slab in our DFT code, with a search for lower electronic states, 2 runs (84 to 89 atoms): 39 to 41 s each on 16 vCPUs (AMD EPYC).", "searches for saddles and their ends with a learned potential, and not DFT (89 atoms): 29 s on one shared H100.", "rev-vdW-DF2 force constants of an adsorbate by finite differences in our DFT code (89 atoms): 317 s on 16 vCPUs (AMD EPYC)."]}